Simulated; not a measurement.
{"formula": "HfZn2", "space_group": "Fd-3m", "property": "sound speeds, the Debye temperature, and rough estimates of the thermal conductivity", "method": {"name": "Christoffel's equation for sound, starting from the crystal as relaxed in optB88-vdW", "program": "VASP 6.6.1", "run_in": "optB88-vdW", "by_quantity": ["Debye temperature, longitudinal speed of sound, transverse speed of sound: optB88-vdW, from the elastic constants"], "in_general": "The elastic constants, from strained cells in the ground state's own method, give the speeds and the Debye temperature. Cahill's model gives the conductivity of a glass, and Slack's formula a rough one for the crystal, with no scattering calculated and the anharmonicity guessed from Poisson's ratio. In our test on 51 measured crystals, with r²SCAN's elastic constants, Slack's was typically off by a factor of 2.6, either way. The ground state's own program gives the stresses. Our own scripts fit the elastic constants to them, and apply the published formulas."}, "values": {"longitudinal_sound_speed_of_a_polycrystal_in_km/s": 4.25, "shear_sound_speed_of_a_polycrystal_in_km/s": 2.31, "Debye_mean_of_the_sound_speeds_in_km/s": 2.58, "highest_sound_speed_in_any_direction_in_km/s": 4.26, "lowest_sound_speed_in_any_direction_in_km/s": 2.28, "acoustic_impedance_of_a_polycrystal_in_MRayl": 44.5, "Debye_temperature_from_the_elastic_constants_in_K": 302, "least_lattice_thermal_conductivity_at_300_K_by_Cahill's_model_in_W/(m_K)": 0.71, "lattice_thermal_conductivity_at_300_K_by_Slack's_formula_in_W/(m_K)": null}, "structure": {"origin_choice": 2, "cell": {"a": 7.318}, "sites": [["Hf", "8a", 0.125, 0.125, 0.125], ["Zn", "16d", 0.5, 0.5, 0.5]], "relaxed_in": "optB88-vdW", "starting_structure": "a measured one from the Crystallography Open Database"}, "notes_on_the_results": {"notes": ["Sound, from the elastic constants by VASP's optB88-vdW: in a polycrystal 4.25 km/s lengthwise and 2.31 in shear, from a bulk modulus of 114 GPa, a shear modulus of 56.0 GPa and a density of 10.48 g/cm³. Its acoustic impedance is 44.5 MRayl.", "The three waves' speeds in km/s are 4.23, 2.33 and 2.33 along a. Over all directions they range from 2.28 to 4.26.", "Debye temperature: 302 K, from a mean speed of 2.58 km/s, which is over the single crystal's directions and weights the slowest waves most.", "Cahill's model gives 0.71 W/(m K) at 300 K for the conductivity that its lattice would have as a glass, which is roughly the least that it could have.", "In optB88-vdW it is a metal, whose electrons carry and scatter heat, so Slack's estimate is left out."]}, "run_times": {"this_calculation": ["The learned potential PET-OMat, finite-difference Hessian to precondition DFT's relaxation, 3 runs (6 atoms): 1 to 12 s each on 4 vCPUs (AMD EPYC), summing to 24 s.", "VASP, optB88-vdW relaxation in a fixed cell for the elastic constants, 3 runs (6 atoms, 13×13×13 k-mesh, spin-polarised): from 2.3 min (1 step) to 11 min (3 steps) on 16 vCPUs, summing to 23 min.", "Together these used 6.3 vCPU-hours."]}}